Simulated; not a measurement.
{"formula": "LaPd5Sn2", "space_group": "Immm", "property": "plasma frequency and Fermi velocity", "method": {"name": "r²SCAN", "program": "The DFT code and BoltzTraP2 26.3.1", "known_error": "In our tests on 28 metals, its plasma frequencies missed the measured ones by 13% in the median and were mostly too high, most of all in the magnets Fe and FeSn, at 1.7 and 2.6 times the measured."}, "notes": ["BoltzTraP2 interpolated the bands from 560 irreducible k-points. The sums over the Fermi surface are at 300 K, without spin–orbit coupling. The plasma frequency is Drude's, unscreened. All electrons are taken to have one mean free path λ, which isn't calculated. Correlations that make electrons heavier are left out."], "caution": "The crystal's structure or ground state is in some doubt; see the notes after the results.", "values": {"plasma_frequency_eV": 3.59, "rms_fermi_velocity_1e5_m_per_s": 3.99, "resistivity_times_mean_free_path_1e-16_ohm_m2": 17.4, "lowest_plasma_frequency_eV": 3.08, "highest_plasma_frequency_eV": 3.91, "resistivity_times_mean_free_path_along_best_axis_1e-16_ohm_m2": 14.0, "resistivity_times_mean_free_path_along_worst_axis_1e-16_ohm_m2": 22.9}, "structure": {"cell": {"a": 4.044, "b": 7.203, "c": 10.88}, "sites": [["La", "2a", 0, 0, 0], ["Pd", "2d", 0.5, 0, 0.5], ["Pd", "8l", 0, 0.1954, 0.3706], ["Sn", "4j", 0.5, 0, 0.2578]], "relaxed_in": "r²SCAN", "starting_structure": "a calculated one from the Alexandria database"}, "ground_state": {"method": "r²SCAN", "program": "dft", "energy_above_hull_meV_per_atom": 104, "magnetic_order": "none"}, "notes_on_the_results": {"notes": ["The plasma frequency is 3.91 eV along a, 3.72 along b and 3.08 along c, with a root mean square of 3.59. On their own k-mesh, these sums have 0.61 states per eV and atom at the Fermi level.", "The resistivity times λ is 14.0 × 10⁻¹⁶ Ω m² along a, 17.6 along b and 22.9 along c, with a harmonic mean of 17.4.", "The remaining notes are on the crystal's structure and ground state.", "Started from a learned potential's guess instead, DFT relaxes the crystal into another form, with space group Immm and 19.74 Å³ per atom, which is 25 meV per atom lower, and which the energy above the hull doesn't count."]}, "run_times": {"this_property": ["r²SCAN single point with band energies (8 atoms, 300 k-points, bands at 98 k-points): 29 s on 4 vCPUs (Intel Xeon).", "r²SCAN single point with band energies, 4 runs (8 atoms, 300 k-points): from 17 s (bands at 221 k-points) to 32 s (bands at 560 k-points) on 16 vCPUs (Intel Xeon), summing to 88 s.", "BoltzTraP2, band interpolation and Boltzmann transport, 3 runs (8 atoms, 6 bands): from 5 s (98 irreducible k-points) to 8 s (560 irreducible k-points) on 4 vCPUs (AMD EPYC), summing to 20 s.", "Together these used 27 vCPU-minutes."]}}